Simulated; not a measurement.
{"formula": "Cs2ThBr4Cl2", "space_group": "C2/m", "property": "band gap under pressure", "method": {"name": "r²SCAN+rVV10, from cells of slightly less and more volume with the shape and atoms relaxed, at 0 K", "program": "dft", "known_error": "In our tests of r²SCAN on nine mostly stiff crystals without moments, the gap's dE/d ln V was on average 1.0 eV from the measured one and its dE/dP 7 meV per GPa, though a soft crystal's error per GPa can be many times that."}, "notes": ["The slopes leave out spin–orbit coupling, which can change them.", "The remaining notes are on the crystal's structure and ground state.", "The gap of a halide in r²SCAN+rVV10 is typically 25 to 35% too narrow, by our tests."], "caution": "Some of these results are doubtful; see the notes after them.", "values": {"gap_slope_with_pressure_meV_per_GPa": -32.7, "gap_slope_with_log_volume_eV": 0.45, "least_direct_gap_slope_with_log_volume_eV": 0.45, "hydrostatic_bulk_modulus_GPa": 13.6}, "structure": {"cell": {"a": 13.338, "b": 7.813, "c": 7.875, "beta": 126.5}, "sites": [["Cs", "4i", 0.2493, 0, 0.7598], ["Th", "2a", 0, 0, 0], ["Br", "8j", 0.0119, 0.2564, 0.2673], ["Cl", "4i", 0.2477, 0, 0.2244]], "relaxed_in": "r²SCAN+rVV10", "starting_structure": "a calculated one, made by putting other elements into a structure from the Materials Project or the Crystallography Open Database and relaxing it with the learned potential PET-OMat"}, "ground_state": {"method": "r²SCAN+rVV10", "program": "dft", "energy_above_hull_meV_per_atom": 14, "band_gap_eV": 4.55, "band_gap_with_spin_orbit_eV": 4.46, "magnetic_order": "none"}, "notes_on_the_results": {"notes": ["With 2% less and more volume (steps of 0.02 in ln V), and the shape and atoms relaxed, the pressure changes by +0.29 and −0.25 GPa, which is a bulk modulus of 13.6 GPa. Each 1% of volume changes a by 0.34%, b by 0.31% and c by 0.42%, and the angles too.", "The r²SCAN+rVV10 gap changes by −9 meV when squeezed and by +9 meV when stretched, so dE/d ln V is 0.45 eV and dE/dP is −32.7 meV per GPa.", "The gap stays direct, so the least direct gap has nearly the same slope.", "Its elastic constants didn't settle whether the structure is mechanically stable, and these results are for it with its symmetry kept.", "A slope of under 1 eV in the volume is within the method's error, so even its sign is unsure."]}, "run_times": {"this_property": ["r²SCAN+rVV10 relaxation in a fixed cell, 7 runs (9 atoms, 5×5×5 k-mesh): from 9 s (1 step) to 20 s (4 steps) on 16 vCPUs, summing to 1.7 min.", "r²SCAN+rVV10 single point with band energies, 2 runs (9 atoms, 3×3×3 k-mesh, bands at 24 k-points): 15 to 18 s each on 4 vCPUs (Intel Xeon).", "r²SCAN+rVV10 single point with band energies (9 atoms, 3×3×3 k-mesh, bands at 47 k-points): 5 s on 16 vCPUs (Intel Xeon).", "Together these used 30 vCPU-minutes."]}}